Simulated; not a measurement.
{"formula": "SrRh3Si2", "space_group": "P6/mmm", "property": "orbital make-up of the electronic states", "method": {"name": "r²SCAN, with Löwdin's projections of the states", "program": "our DFT code", "known_error": "In our tests on 61 crystals, our DFT code and VASP agreed within 0.05 eV on a centre and 1 point on a share nine times in ten, but another choice of orbitals often changes a share by 10 to 60% of itself, and typically moves a centre by 0.1 eV, or by 0.3 for an early metal's d and 0.7 for a metal's p."}, "notes": ["Our DFT code projects the states on free atoms' orbitals, made orthogonal by Löwdin's method, and our own script averages over energy, so counts and shares are approximate.", "A shell's centre is the mean energy of the middle 80% of its filled states, over all its element's atoms, and its marks are the means around their 10% and 90% points. Its count includes its share of the bonds, so a formally empty shell has one too.", "Energies are from the Fermi level, and states are counted down to −12 eV, or −17 for Si 3p. A shell may have gaps between its marks, so its centre is a mean and needn't be a level. Weight in a distant band can pull a mark far out, and the centre too.", "Densities of states are of both spins, and are converged to about 5%, except beside narrow peaks and in dips. Those at the Fermi level are averaged over about 0.1 eV, so beside a steep edge they take in its tail.", "The rest of the states lies in shells that aren't named, such as most elements' outer s, or in no orbital, as between the atoms. Most metals' empty p shells aren't projected on, so their neighbours' counts and shares take in part of that weight.", "The empty d shell of Sr is projected on for the shares, and not for the counts.", "The d shell of Sr is wide enough to take in part of the neighbours' states, so its weight at the Fermi level can be too high."], "values": {"filled_shells": {"Rh 4d": {"electrons_per_atom": 8.5, "centre_eV": -2.8, "lower_mark_eV": -5.3, "upper_mark_eV": -1.2}, "Si 3p": {"electrons_per_atom": 2.7, "centre_eV": -4.01, "lower_mark_eV": -6.1, "upper_mark_eV": -1.0}}, "states_at_the_fermi_level_per_eV_per_atom": 0.3, "mean_states_per_eV_per_atom_in_ranges_from_the_fermi_level": {"−1.5 to 0 eV": 0.69, "−0.3 to 0 eV": 0.27, "0 to 0.3 eV": 0.32, "0 to 1.5 eV": 0.37}, "shares_at_the_fermi_level_percent": {"Rh 4d": 53, "Si 3p": 26, "Sr 4d": 7, "the rest": 13}, "states_at_the_fermi_level_per_eV_per_atom_of_its_element": {"Sr 4d": 0.13, "Rh 4d": 0.32, "Si 3p": 0.23}}, "structure": {"cell": {"a": 5.71, "c": 3.54}, "sites": [["Sr", "1a", 0, 0, 0], ["Rh", "3g", 0.5, 0, 0.5], ["Si", "2c", "1/3", "2/3", 0]], "relaxed_in": "r²SCAN", "starting_structure": "a calculated one from the Alexandria database"}, "ground_state": {"method": "r²SCAN", "program": "our DFT code", "energy_above_hull_meV_per_atom": 24, "magnetic_order": "none"}, "notes_on_the_results": {"notes": ["Within 1.5 eV of the Fermi level the density of states, per eV and atom and averaged over about 0.1 eV, is highest (1.62) at −1.30 eV. It stays above half of that from −2.63 to −1.07 eV, which reaches beyond those 1.5 eV. Within 1.5 eV of the Fermi level it is lowest (0.16) at +0.50 eV.", "The remaining notes are on the crystal's structure and ground state.", "The crystal lies 24 meV per atom above another structure of this formula, one from our own calculations in space group Imma."]}, "run_times": {"this_property": ["Our DFT code, r²SCAN single point with density of states, 2 runs (6 atoms, 490 k-points, 3,211-point k-mesh for the density of states): 19 to 22 s each on 4 vCPUs (AMD EPYC).", "Of these, the runs added for the analysis of the shells (methods run: r²SCAN) used 76 vCPU-seconds.", "Of these, the runs added for the analysis of the Fermi level (methods run: r²SCAN) used 88 vCPU-seconds.", "A calculation may also rest on runs that weren't added for it."]}}